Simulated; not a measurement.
{"conductor": "Ir (fcc)", "grain_boundary": "asymmetric 52.2° boundary (3 -4 0)/(2 -11 10) (Σ75)", "guest": "O", "series": ["One O atom in each repeat of the asymmetric 52.2° boundary (3 -4 0)/(2 -11 10) (Σ75) of Ir (fcc)"], "method_of_the_energies": "Plane-wave PAW DFT in our DFT code, at 0 K, without vibrations or spin–orbit coupling. The periodic cell has 241 atoms, and two boundaries about 16 Å apart, which an inversion makes alike. r²SCAN relaxed its atoms (to 0.015 eV/Å, on a coarser mesh, and without the program's test for saddles) and its third vector. The energies are single points on a mesh of 18 k-points in the whole zone, in a single layer along the normal, with a Gaussian smearing of 0.15 eV extrapolated to none, and with the search for lower electronic states on. Those in PBEsol and RPBE are on r²SCAN's structures, scaled evenly to each method's own bulk volume. The plane waves fade out smoothly around 570 eV in r²SCAN, 510 eV in PBEsol and 510 eV in RPBE. The segregation energy is the cost of moving the guest to the boundary from the perfect crystal, so a negative one favours the boundary. In the perfect crystal the guest has the lowest of 4 forms that r²SCAN relaxed, in holes that a learned potential proposed or in an atom's place. That cell is fixed, and has 144 sites and 70 k-points. Any of the host's atoms that are gained or lost count at the bulk's energy. The clean boundary has the same cutoffs and k-points.", "method_of_the_resistance": "Landauer transmission at zero bias between two semi-infinite perfect crystals, from plane-wave PAW DFT in our DFT code, in r²SCAN, PBEsol, LAK (the meta-GGA of Lebeda, Aschebrock and Kümmel) and PBEsol+SOC (with spin–orbit coupling), all on one structure. The junction's potential comes from a slab of 355 atoms, with about 15 Å or more of each crystal, k-points that span 38 Å or more, a Gaussian smearing of 0.1 eV and no search for lower electronic states. Each crystal's potential comes from a bulk run of its own. The plane waves fade out smoothly around 570 eV in r²SCAN, 510 eV in PBEsol, 570 eV in LAK and 510 eV in PBEsol+SOC. The conductance per area, G, is averaged over the electrons' energies at 300 K, with the atoms at rest, and is summed over 42 inequivalent k-points in r²SCAN, on a fixed mesh of 10×8. With G₁ and G₂ the perfect crystals' ballistic conductances, the specific resistance is 1/G − (1/G₁ + 1/G₂)/2, a formula that takes the arriving electrons' directions to be randomised. 1 fΩ m² is 10⁻¹⁵ Ω m². The junction is one boundary of the periodic cell, cut midway to the next on each side, and not relaxed again. The program's second, refined self-consistent run was left out.", "structure_found_by": "The clean boundary is the lowest that r²SCAN relaxed after a search on learned potentials. The learned potential PET-MAD relaxed one O atom in each of 183 of the boundary's holes, which gave 132 unlike sites that lie within 4 Å of its plane and beside a disturbed atom. This series takes that potential's three lowest, and others spread evenly over its ranks. This one was number 120 from the lowest, and r²SCAN relaxed it, with no annealing. The guests repeat with the cell.", "tests": "For three lone O and C atoms at such boundaries in Ru and Cu, finer meshes at the boundary changed the segregation energy by at most 0.025 eV (2.5%). A finer sum over k-points, with 15 Å of each crystal in place of 11, changed the added resistance by at most 3% of itself. Thicker grains weren't tested with a guest. Without one, grains about 1.7 times as thick changed the resistance by 7% in MoSi2, by 4% in Cu and by under 2% in seven other conductors. On 15 ordered grain boundaries in 11 conductors, 25 Å of each crystal in the slab changed the resistance by at most 0.5%. As a second code, SIESTA with TBtrans repeated 21 of our smaller general boundaries and faults in PBEsol, on the same structures and by the same formula. Of those, 9 had guests, and all were drawn at random. Our DFT code's whole resistance differed from SIESTA's by a median 0.9%, and by at most 19%.", "lab_check": "We found no usable measurement of what a known amount of an impurity adds to a boundary's resistance. On elemental metals' clean boundaries this method missed its lab check, as in earlier studies, since real polycrystals resisted up to several times as much. These energies haven't been compared with measurements.", "geometry": {"chosen": "At random, from the boundaries with unlike planes on the two sides that fit a small periodic cell, are turned by over 15° and lie over 10° from a symmetric one, leaving out those near Σ3 to Σ11. It stands for a general boundary, but isn't a draw from a real film's.", "lower grain": {"plane": "(3 -4 0)", "along_x": "[4 3 1]"}, "upper grain": {"plane": "(2 -11 10)", "along_x": "[5 0 -1]"}, "disorientation_deg": 52.2, "that_smallest_equivalent_rotation's_axis_from_the_boundary's_normal_deg": 90, "sigma": 75, "largest_strain_of_either_grain_in_the_plane_percent": 0.0, "r²SCAN_lattice_constants_A": [3.845, 3.845, 3.845]}, "guests_per_nm2": 0.9, "segregation_energy_eV": {"r²SCAN": 0.31, "PBEsol": 0.34, "RPBE": 0.4}, "resistance": {"r²SCAN": {"specific_resistance_fOhm_m2": 0.644, "conductance_per_fOhm_m2": 0.8788, "perfect_crystal's_ballistic_conductance_per_fOhm_m2": {"lower grain": 2.04, "upper grain": 2.01}, "percent_of_channels_reflected": {"lower grain": 56.9, "upper grain": 56.3}, "percent_that_must_reflect_for_want_of_a_channel_at_the_same_wavevector_of_this_cell": {"lower grain": 4.0, "upper grain": 3.0}, "change_in_the_resistance_on_every_other_k_point_percent": -0.3}, "PBEsol": {"specific_resistance_fOhm_m2": 0.626, "conductance_per_fOhm_m2": 0.8964, "perfect_crystal's_ballistic_conductance_per_fOhm_m2": {"lower grain": 2.06, "upper grain": 2.03}, "percent_of_channels_reflected": {"lower grain": 56.5, "upper grain": 55.8}, "percent_that_must_reflect_for_want_of_a_channel_at_the_same_wavevector_of_this_cell": {"lower grain": 4.0, "upper grain": 3.0}, "change_in_the_resistance_on_every_other_k_point_percent": -0.1}, "LAK": {"specific_resistance_fOhm_m2": 0.677, "conductance_per_fOhm_m2": 0.8476, "perfect_crystal's_ballistic_conductance_per_fOhm_m2": {"lower grain": 2.01, "upper grain": 1.97}, "percent_of_channels_reflected": {"lower grain": 57.7, "upper grain": 57.0}, "percent_that_must_reflect_for_want_of_a_channel_at_the_same_wavevector_of_this_cell": {"lower grain": 4.0, "upper grain": 3.0}, "change_in_the_resistance_on_every_other_k_point_percent": -0.3}, "PBEsol+SOC": {"specific_resistance_fOhm_m2": 0.664, "conductance_per_fOhm_m2": 0.8471, "perfect_crystal's_ballistic_conductance_per_fOhm_m2": {"lower grain": 1.95, "upper grain": 1.92}, "percent_of_channels_reflected": {"lower grain": 56.5, "upper grain": 55.9}, "percent_that_must_reflect_for_want_of_a_channel_at_the_same_wavevector_of_this_cell": {"lower grain": 4.0, "upper grain": 3.0}, "change_in_the_resistance_on_every_other_k_point_percent": 0.1}}, "its_range_across_methods_as_percent_of_their_mean": 7.8, "resistivity_that_one_such_boundary_across_a_line_every_10_nm_would_add_uOhm_cm": {"r²SCAN": 6.44, "PBEsol": 6.26, "LAK": 6.77, "PBEsol+SOC": 6.64}, "the_clean_boundary": {"r²SCAN_energy_J_m2": 1.83, "specific_resistance_fOhm_m2": {"r²SCAN": 0.587, "PBEsol": 0.573, "LAK": 0.616, "PBEsol+SOC": 0.612}}, "added_resistance": {"fOhm_m2": {"r²SCAN": 0.057, "PBEsol": 0.054, "LAK": 0.061, "PBEsol+SOC": 0.052}, "as_percent_of_the_clean": {"r²SCAN": 9.7, "PBEsol": 9.4, "LAK": 10.0, "PBEsol+SOC": 8.5}, "agreement": "Every method has the resistance rise.", "fOhm_m2_on_every_other_k_point": {"r²SCAN": 0.055, "PBEsol": 0.052, "LAK": 0.058, "PBEsol+SOC": 0.054}}, "the_boundary": {"about": "In r²SCAN, against the perfect crystal with as many atoms. An atom is disturbed if its dozen or so nearest neighbours lie, as a root mean square, over 0.27 Å from their places on either side. Those counts, the distances and the holes are of the host's atoms alone. A guest's neighbours reach to 1.25 times its shortest bond to another element, allowing for the atoms' sizes.", "guests": [{"height_over_the_boundary's_plane_A": 1.3, "neighbours_A": [["Ir", 2.0], ["Ir", 2.0], ["Ir", 2.01], ["Ir", 2.04]], "Voronoi_volume_A3": 12.0, "Bader_charge_e": -0.94}], "the_guest_in_the_bulk": {"sort": "in an atom's place", "neighbours_A": [["Ir", 1.98], ["Ir", 1.98], ["Ir", 1.98]], "Voronoi_volume_A3": 13.6, "Bader_charge_e": -0.85}, "farthest_that_a_host_atom_moved_A": 1.06, "with_the_guests": {"repeat's_area_A2": 110.9, "excess_volume_A3_per_A2": 0.42, "disturbed_atoms_per_nm2": 38.8, "thickness_of_their_layer_A": 7.8, "change_in_pairs_within_3.28_A_per_nm2": {"Ir–Ir": -28.9}, "shortest_distances_A": {"Ir–Ir": {"here": 2.42, "in_the_bulk": 2.72}}, "roomiest_hole's_distance_to_its_atoms_A": {"here": 2.31, "in_the_bulk": 1.92}}, "clean": {"repeat's_area_A2": 110.9, "excess_volume_A3_per_A2": 0.33, "disturbed_atoms_per_nm2": 36.1, "thickness_of_their_layer_A": 7.7, "change_in_pairs_within_3.28_A_per_nm2": {"Ir–Ir": -25.3}, "shortest_distances_A": {"Ir–Ir": {"here": 2.49, "in_the_bulk": 2.72}}, "roomiest_hole's_distance_to_its_atoms_A": {"here": 2.28, "in_the_bulk": 1.92}}}, "structure": {"repeat_in_the_plane_A": [[9.8028, 0.0, 0.0], [2.2622, 11.3109, 0.0]], "lower_crystal": {"fills_the_heights_below_A": 0.0, "vectors_A": [[0.7541, 3.7703, 0.0], [-9.0487, 3.7703, 0.0], [-2.6392, 0.5278, 0.3845]], "atoms_A": [["Ir", 2.828, 7.277, -0.192]]}, "atoms_between_A": [["Ir", 9.236, 4.027, 0.177], ["Ir", 8.483, 0.268, 0.183], ["Ir", 9.999, 7.801, 0.209], ["Ir", 7.355, 8.329, 0.552], ["Ir", 5.839, 0.797, 0.569], ["Ir", 6.593, 4.56, 0.589], ["Ir", 3.957, 5.098, 0.959], ["Ir", 4.714, 8.864, 0.961], ["Ir", 3.202, 1.319, 0.97], ["Ir", 2.062, 9.398, 1.332], ["Ir", 1.316, 5.607, 1.338], ["Ir", 0.563, 1.855, 1.355], ["Ir", 8.481, 6.124, 1.706], ["Ir", 9.239, 9.924, 1.716], ["Ir", 7.733, 2.374, 1.741], ["Ir", 6.597, 10.44, 2.096], ["Ir", 5.856, 6.682, 2.116], ["Ir", 5.082, 2.907, 2.129], ["Ir", 2.45, 3.424, 2.481], ["Ir", 3.189, 7.216, 2.494], ["Ir", 3.943, 10.977, 2.512], ["Ir", 10.35, 7.734, 2.864], ["Ir", 9.609, 3.959, 2.878], ["Ir", 8.855, 0.194, 2.883], ["Ir", 7.753, 8.201, 3.239], ["Ir", 6.243, 0.724, 3.262], ["Ir", 6.989, 4.496, 3.274], ["Ir", 4.343, 5.054, 3.628], ["Ir", 5.068, 8.799, 3.658], ["Ir", 3.558, 1.21, 3.799], ["Ir", 2.415, 9.293, 4.017], ["Ir", 0.922, 1.789, 4.035], ["Ir", 1.698, 5.587, 4.04], ["Ir", 8.898, 6.065, 4.402], ["Ir", 9.654, 9.844, 4.44], ["Ir", 8.083, 2.272, 4.463], ["Ir", 7.093, 10.249, 4.659], ["Ir", 6.231, 6.625, 4.807], ["Ir", 5.46, 2.857, 4.815], ["Ir", 2.797, 3.467, 5.051], ["Ir", 4.034, 10.933, 5.161], ["Ir", 3.616, 7.123, 5.237], ["Ir", 10.83, 7.665, 5.537], ["Ir", 10.03, 3.855, 5.604], ["Ir", 6.338, 0.643, 5.852], ["Ir", 7.395, 4.466, 5.924], ["Ir", 8.16, 8.245, 6.091], ["Ir", 5.541, 8.742, 6.254], ["Ir", 4.754, 4.895, 6.302], ["Ir", 9.603, 1.386, 6.478], ["Ir", 3.759, 0.169, 6.508], ["Ir", 2.211, 9.872, 6.599], ["Ir", 2.15, 5.45, 6.877], ["Ir", 9.342, 5.957, 7.005], ["Ir", 3.579, 2.51, 7.135], ["Ir", 6.614, 6.532, 7.407], ["Ir", 7.409, 2.534, 7.548], ["Ir", 9.997, 11.138, 7.717], ["Ir", 10.277, 8.348, 7.907], ["Ir", 1.187, 3.108, 8.018], ["Ir", 1.57, 0.348, 8.082], ["O", 6.775, 10.783, 8.266], ["Ir", 4.145, 9.032, 8.324], ["Ir", 4.309, 6.373, 8.393], ["Ir", 5.526, 1.167, 8.561], ["Ir", 5.118, 3.726, 8.658], ["Ir", 8.139, 9.397, 8.722], ["Ir", 8.826, 4.239, 9.064], ["Ir", 8.421, 6.887, 9.171], ["Ir", 9.194, 1.521, 9.186], ["Ir", 11.776, 10.096, 9.352], ["Ir", 2.302, 7.436, 9.511], ["Ir", 2.642, 4.778, 9.524], ["Ir", 3.1, 2.082, 9.681], ["Ir", 6.085, 7.964, 9.863], ["Ir", 5.603, 10.638, 9.89], ["Ir", 6.497, 5.362, 10.076], ["Ir", 6.935, 2.66, 10.202], ["Ir", 9.506, 11.228, 10.339], ["Ir", 9.878, 8.559, 10.552], ["Ir", 10.279, 5.851, 10.667], ["Ir", 0.832, 3.188, 10.72], ["Ir", 1.215, 0.501, 10.854], ["Ir", 3.852, 9.068, 11.013], ["Ir", 4.209, 6.407, 11.133], ["Ir", 4.61, 3.738, 11.251], ["Ir", 4.971, 1.029, 11.326], ["Ir", 7.599, 9.656, 11.485], ["Ir", 8.016, 6.982, 11.728], ["Ir", 8.369, 4.294, 11.751], ["Ir", 8.748, 1.577, 11.896], ["Ir", 11.398, 10.215, 12.043], ["Ir", 1.976, 7.52, 12.189], ["Ir", 2.362, 4.828, 12.278], ["Ir", 2.719, 2.148, 12.396], ["Ir", 5.358, 10.753, 12.529], ["Ir", 5.74, 8.071, 12.665], ["Ir", 6.119, 5.39, 12.798], ["Ir", 6.48, 2.699, 12.894], ["Ir", 6.858, 0.003, 13.024], ["Ir", 9.508, 8.637, 13.214], ["Ir", 9.889, 5.933, 13.334], ["Ir", 10.26, 3.245, 13.419], ["Ir", 0.846, 0.565, 13.559], ["Ir", 3.478, 9.188, 13.703], ["Ir", 3.858, 6.487, 13.826], ["Ir", 4.236, 3.791, 13.945], ["Ir", 4.612, 1.105, 14.053], ["Ir", 7.245, 9.732, 14.201], ["Ir", 7.622, 7.051, 14.365], ["Ir", 8.001, 4.349, 14.433], ["Ir", 8.371, 1.658, 14.578], ["Ir", 11.019, 10.294, 14.726], ["Ir", 1.597, 7.602, 14.843], ["Ir", 1.973, 4.902, 14.965], ["Ir", 2.351, 2.217, 15.098], ["Ir", 4.983, 10.839, 15.228], ["Ir", 5.367, 8.15, 15.357], ["Ir", 5.742, 5.458, 15.483], ["Ir", 6.121, 2.762, 15.596], ["Ir", 6.495, 0.08, 15.741]], "upper_crystal": {"fills_the_heights_above_A": 15.805, "vectors_A": [[9.8028, 0.0, 0.0], [2.2622, 11.3109, 0.0], [0.377, -2.6895, 0.1282]], "atoms_A": [["Ir", 6.495, 0.08, 15.741]]}}, "run_times": ["relaxations of the guest in the boundary's holes, on the learned potential PET-MAD (241 atoms): 737 s on 32 vCPUs (Intel Xeon).", "r²SCAN relaxation of the boundary with its guest, in our DFT code (241 atoms): 475 s on 32 vCPUs (AMD EPYC).", "r²SCAN relaxation of the clean boundary, in our DFT code (239 atoms): 13 s on one H200.", "relaxations of the guest in the perfect crystal's holes, on the learned potential PET-MAD (145 atoms): 149 s on 32 vCPUs (AMD EPYC).", "r²SCAN relaxation of the guest in the perfect crystal, in our DFT code, 4 runs (144 to 145 atoms): 18 to 30 s each on one H200.", "r²SCAN single point of the perfect supercell, in our DFT code, 2 runs (144 atoms): 12 to 70 s each on one H200.", "r²SCAN single point of the guest in the perfect crystal, in our DFT code (144 atoms): 111 s on one H200.", "PBEsol relaxation of the bulk, in our DFT code (1 atoms): 6 s on 16 vCPUs (AMD EPYC).", "PBEsol single point of the guest in the perfect crystal, in our DFT code (144 atoms): 69 s on one H200.", "PBEsol single point of the perfect supercell, in our DFT code (144 atoms): 47 s on one H200.", "RPBE relaxation of the bulk, in our DFT code (1 atoms): 9 s on 16 vCPUs (AMD EPYC).", "RPBE single point of the guest in the perfect crystal, in our DFT code (144 atoms): 69 s on one H200.", "RPBE single point of the perfect supercell, in our DFT code (144 atoms): 40 s on one H200.", "r²SCAN single point of the bicrystal with its guests, in our DFT code (241 atoms): 99 s on one H100.", "r²SCAN single points of the grains' perfect crystals, in our DFT code (1 atoms): 13 s on one H200.", "PBEsol single point of the bicrystal with its guests, in our DFT code (241 atoms): 53 s on one H100.", "PBEsol single points of the grains' perfect crystals, in our DFT code (1 atoms): 9 s on one H200.", "RPBE single point of the bicrystal with its guests, in our DFT code (241 atoms): 66 s on one H100.", "RPBE single points of the grains' perfect crystals, in our DFT code (1 atoms): 13 s on one H200.", "r²SCAN single point of the bicrystal, in our DFT code (239 atoms): 85 s on one H200.", "PBEsol single point of the bicrystal, in our DFT code (239 atoms): 45 s on one H200.", "RPBE single point of the bicrystal, in our DFT code (239 atoms): 49 s on one H200.", "r²SCAN transmission in our DFT code (355 atoms): 400 s on one H100.", "PBEsol transmission in our DFT code (355 atoms): 7,876 s on 32 vCPUs (Intel Xeon).", "LAK transmission in our DFT code (355 atoms): 17,104 s on 32 vCPUs (AMD EPYC).", "PBEsol+SOC transmission in our DFT code, in which at least one calculation stopped for want of memory, 2 runs: 6 to 2,706 s each on 32 vCPUs (Intel Xeon).", "PBEsol+SOC transmission in our DFT code, 2 runs (354 to 355 atoms): 4,566 to 6,354 s each on one H100.", "r²SCAN transmission in our DFT code (354 atoms): 348 s on one H200.", "PBEsol transmission in our DFT code (354 atoms): 281 s on one H200.", "LAK transmission in our DFT code (354 atoms): 348 s on one H200.", "transmission in our DFT code, with no result as it ran out of memory: 138 s on one H200.", "r²SCAN relaxation of the boundary with its guests taken out again, in our DFT code (239 atoms): 1,251 s on 32 vCPUs (Intel Xeon)."]}